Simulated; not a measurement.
{"formula": "Ag4Au4In", "space_group": "I4/mmm", "property": "orbital make-up of the electronic states", "method": {"name": "r²SCAN, with Löwdin's projections of the states", "program": "our DFT code", "known_error": "In our tests on 61 crystals, our DFT code and VASP agreed within 0.05 eV on a centre and 1 point on a share nine times in ten, but another choice of orbitals often changes a share by 10 to 60% of itself, and typically moves a centre by 0.1 eV, or by 0.3 for an early metal's d and 0.7 for a metal's p."}, "notes": ["Our DFT code projects the states on free atoms' orbitals, made orthogonal by Löwdin's method, and our own script averages over energy, so counts and shares are approximate.", "A shell's centre is the mean energy of the middle 80% of its filled states, over all its element's atoms, and its marks are the means around their 10% and 90% points. Its count includes its share of the bonds, so a formally empty shell has one too.", "Energies are from the Fermi level, and states are counted down to −12 eV, or −17 for In 5s and In 5p. A shell may have gaps between its marks, so its centre is a mean and needn't be a level. Weight in a distant band can pull a mark far out, and the centre too.", "Densities of states are of both spins, and are converged to about 5%, except beside narrow peaks and in dips. Those at the Fermi level are averaged over about 0.1 eV, so beside a steep edge they take in its tail.", "These states are calculated without spin–orbit coupling, which would split Au 5d and In 5p."], "caution": "Some of these results are doubtful; see the notes after them.", "structure": {"cell": {"a": 8.843, "c": 4.104}, "sites": [["Ag", "8i", 0.3363, 0, 0], ["Au", "8h", 0.3319, 0.3319, 0], ["In", "2a", 0, 0, 0]], "relaxed_in": "r²SCAN", "starting_structure": "a calculated one from the Alexandria database"}, "values": {"filled_shells": {"Ag 4d": {"electrons_per_atom": 9.9, "centre_eV": -4.74, "lower_mark_eV": -6.2, "upper_mark_eV": -3.2}, "Au 5d": {"electrons_per_atom": 9.7, "centre_eV": -4.51, "lower_mark_eV": -6.2, "upper_mark_eV": -2.9}, "In 5s": {"electrons_per_atom": 1.4, "centre_eV": -5.98, "lower_mark_eV": -9.0, "upper_mark_eV": -0.9}, "In 5p": {"electrons_per_atom": 2.4, "centre_eV": -4.09, "lower_mark_eV": -7.3, "upper_mark_eV": -0.5}}, "states_at_the_fermi_level_per_eV_per_atom": 0.28, "mean_states_per_eV_per_atom_in_ranges_from_the_fermi_level": {"−1.5 to 0 eV": 0.27, "−0.3 to 0 eV": 0.28, "0 to 0.3 eV": 0.27, "0 to 1.5 eV": 0.26}, "shares_at_the_fermi_level_percent": {"In 5p": 20, "Au 5d": 13, "Ag 4d": 8, "In 5s": 6, "the rest": 54}, "states_at_the_fermi_level_per_eV_per_atom_of_its_element": {"Ag 4d": 0.047, "Au 5d": 0.079, "In 5s": 0.14, "In 5p": 0.49}}, "ground_state": {"method": "r²SCAN", "program": "our DFT code", "energy_above_hull_meV_per_atom": 20, "magnetic_order": "none"}, "notes_on_the_results": {"notes": ["Within 1.5 eV of the Fermi level the density of states, per eV and atom and averaged over about 0.1 eV, is highest (0.29) at −1.20 eV. Within 1.5 eV of the Fermi level it is lowest (0.24) at the upper end of that range.", "The rest of the states lies in shells that aren't named, such as most elements' outer s, or in no orbital, as between the atoms. At the Fermi level it is so large that the named shells are a poor description. Most metals' empty p shells aren't projected on, so their neighbours' counts and shares take in part of that weight."]}, "run_times": {"this_property": ["Our DFT code, r²SCAN single point with density of states (9 atoms, 10×10×10 k-mesh, 18×18×18 k-mesh for the density of states): 29 s on 16 vCPUs (AMD EPYC)."]}}